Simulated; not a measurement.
{"film": "amorphous In–W oxide (In:W = 5:1)", "defect": "one H in an oxygen vacancy", "series": "Single H atoms in oxygen vacancies in amorphous In–W oxide (In:W = 5:1), from site to site", "method": "Plane-wave PAW DFT in our DFT code, at the one k-point (¼, ¼, ¼) and at the film's own fixed lattice. r²SCAN found the structures, with the middle of a smooth cutoff at 330 eV in the searches and then at 540 eV. HSE06, DD-PBE0 and HISS are single points at those structures, at 510 eV. DD-PBE0 has 1/ε∞ = 0.258 of exact exchange, by the film's calculated ε∞, and HISS is a double range-separated hybrid. An even number of electrons was relaxed without spin, and then tested for a lower magnetic state in r²SCAN, but in the hybrids' single points only at saddles with a narrow gap, and where W has about a fifth or more of r²SCAN's highest filled level. \"HSE06, relaxed\" is no single point, but has each structure converged again in HSE06. At each charge DFT relaxed starting structures about the site, and for a full shell that stayed there a learned potential proposed more. The lowest form at the site was taken, which needn't be the lowest in the cell. Where hops were searched, it then settled, step by step, into any lower minimum that it reaches with its electrons kept, either over less than 0.2 eV or, if that minimum is no hop away, by a way no higher than its lowest hop. Values are for the settled form unless they say otherwise. No search was made for single electrons on one or two W ions, which r²SCAN may not hold. Only forms with the H on metal were searched, and a hydroxyl beside trapped electrons may lie lower, as one did by 1.1 eV in r²SCAN in a cell of amorphous SnO₂. Further electrons count as the defect's if a metal within 4.2 Å of the H has a good share of them, so their trap may be a new bond beside it. Some starts at −1 moved metals, an O or the H by 1 to 3 Å to make room for one, and how fast such a form arises is unknown. The learned potential followed up only the first round of those starts, and only where that gave a new or lower form. A formation energy has the Fermi level at the conduction edge, counts O from ½O₂ and H from ½H₂ at rest, and has Kumagai and Oba's correction for a charge's images. A level (q/q′) is the Fermi level at which those charges tie. Levels are counted from the same method's conduction edge in the perfect cell, with its atoms at rest, so a negative one is in the gap and a positive one in the band. That edge is at Γ, from a 2×2×2 mesh. Electrons that spread over more than a quarter of the atoms are the band's, and give no value. Atoms' shares and charges, lengths and harmonic wavenumbers are r²SCAN's. A free energy adds the ideal gas and three modes for each atom that comes or goes, and no other change in the film's vibrations or edges. To see whether the glass itself had relaxed, each full shell's form was undone, with any missing O put back in the best of up to 25 holes. A form one hop away wasn't, and may include such a gain. It's the end of one of the lowest few hops, and others may end lower. A metal counts as bonded to O and to H within 2.65 and 2.45 Å for In and 2.55 and 2.25 Å for W. A bond to O is broken or made if it passes that by 0.15 Å on both sides. Coordinates are in Å from the O, the vacant site, the H or the middle of two H.", "film's_making": "The film is modelled by 6 cubic and periodic cells of 165 atoms, with no surface and no hydrogen of their own. They're fully oxidised (In at +3, W at +6), so no cation dopes them, and they have no carriers. A learned potential cooled each from a melt, at 30 K/ps from 1,900 to 700 K, at no pressure. Its cations began mixed at random, and cells so small can't show whether they would separate. r²SCAN relaxed the cells to zero pressure, though a cube keeps a shear stress, mostly of 1 to 2 GPa, and aged them: it put a vacancy (neutral, and +2) or a proton at each O, or a hydride beside each metal atom, relaxed, undid that and relaxed again, and kept forms that were over 0.04 eV lower with no O–O or metal–metal bond. A wider search can still find lower ones. A sputtered or ALD film isn't made so, and its structure may differ.", "known_errors": "A random sample of defects was repeated, across some tens of amorphous oxides of In or Sn with various other cations. At the same structures, 34 r²SCAN levels differed in VASP by 0.03 eV, and 70 formation energies by 0.05 (root mean squares; 2 and 4% of the gap). From each method's conduction edge, 136 levels lay on average 0.53 eV higher in r²SCAN than in the RPA with G₀W₀'s edge, and 0.38 higher in HSE06 (20 and 14% of G₀W₀'s gap). DD-PBE0's and HISS's differed from the RPA's by 2 and 4% of it (root mean squares), though their gaps are 19 and 23% wider. None of those was a one-electron level, or that of a hydroxyl's own search. The following tests are of the same methods in amorphous In–Ga–Zn oxides, and not in this film. At 34 sites r²SCAN's search was repeated with twice the effort and another seed. Of their 60 forms, 49 kept their energy within 0.05 eV. Seven came out lower, by up to 0.4 eV (about 30% of r²SCAN's gap), and four higher, by up to 0.75. Forms in five compositions were relaxed again in cells eight times as large, in r²SCAN at the lower cutoff and with no new search. Some bare vacancies then gave their electrons to the band, and fell by 0.4 to 1.5 eV (30% of r²SCAN's gap or more), so the small cell can hold forms that a film wouldn't. They were all three neutral ones whose filled level lay within 0.3 eV of the conduction edge, three of 13 from there to 0.7, and seven of nine at +1 within 0.6, but none of 13 deeper forms. With electrons kept at the defect, 39 levels moved by 0.05 eV (root mean square; 4% of that gap), and 81 formation energies by 0.06, but 20 others, in which more than five atoms move over 0.5 Å, by 0.18 (15%). Those tests were made before starts that rearrange the film were added at −1. With about twice the starts, that form's energy then stayed within 0.05 eV at 11 of 16 sites, fell at two, by up to 0.7 eV (about half of r²SCAN's gap), and rose at three, by up to 0.5. In cells eight times as large, 20 forms with two electrons trapped beside one H were relaxed again too. Five of the nine whose filled level lay over r²SCAN's conduction edge or within 0.3 eV of it gave them to the band, but none of 11 deeper ones. With their electrons kept, their levels moved by 0.05 eV (root mean square; 3% of r²SCAN's gap).", "lab_check": "Nothing that this method gives for defects in this film has been checked against measurements. Against six measured amorphous oxides with Sn or Mg, HSE06's gaps were on average 31% too narrow, and HISS's and DD-PBE0's 12 and 15% off (root mean squares). What follows is of the same method in oxides of In, Ga and Zn alone. We found no measured thermodynamic level or formation energy of this defect in an amorphous film, so those and their trends with composition are unchecked. In crystalline ZnO, r²SCAN makes H on an O site a shallow donor, as is observed. Five of hydrogen's harmonic wavenumbers in crystalline ZnO and In₂O₃ were 5.3% from measured ones in r²SCAN (root mean square, with the stretches' anharmonicity taken out), which just misses our bar of 5%. This defect's two were 8% low and 5% high. HSE06's gap of amorphous InGaZnO₄ is 21% under measured ones, and DD-PBE0's and HISS's are 8 to 9% over.", "cell": {"atoms": "In50 W10 O105", "side_Å": 13.17, "film's_density_g/cm³": 6.73}, "site": "cell 6, site 117 (In2W), an O that was chosen at random, apart from its cell's others", "that_O_in_the_perfect_film": {"its_metals_(and_how_many_O_each_has)": "W at 1.89 Å (6 O), In at 2.13 Å (5 O), In at 2.32 Å (6 O)", "Bader_charge_e": -1.22, "electron's_potential_energy_over_the_mean_at_O_eV": 0.09, "atoms_within_3.5_Å_xyz": "O 0.00 0.00 0.00; W -1.81 0.31 -0.45; In 1.63 -0.49 1.28; In 0.70 -1.58 -1.54; O -1.04 2.08 -1.08; O -1.36 -0.60 -2.11; O 0.13 -2.75 0.11; O -2.45 -1.21 0.42; O 2.50 -1.13 -0.51; O -2.22 1.37 1.06; O 0.07 -1.09 2.71; O 1.37 -0.05 -2.82; In 0.28 1.69 -2.62; In -1.29 -2.55 1.68"}, "cell's_gap_eV": {"r²SCAN": 1.83, "HSE06": 2.83, "DD-PBE0": 3.62, "HISS": 3.72, "HSE06, relaxed": 2.87}, "calculated_static_permittivity_in_the_correction": 15.1, "charges": [{"charge": "+1", "starting_structures": "27", "hydrogen_is": "H on metal", "hydrogen": [{"nearest_O_Å": 2.488, "its_metals": "In at 1.79 Å (5 O)", "Bader_charge_e": -0.43}], "from_the_chosen_site_Å": 0.56, "film's_change": {"furthest_move": "O by 0.82 Å", "move_over_0.5_Å": "3 O and 2 In", "bonds_broken": "4 In–O", "bonds_made": "4 In–O and 2 W–O"}, "atoms_within_3.5_Å_xyz": "H 0.00 0.00 0.00; In 1.08 -0.74 1.22; O -1.43 1.65 -1.20; In -0.14 -1.80 -1.72; W -2.57 0.38 -0.50; O -0.16 -2.71 0.08; O 2.67 -0.90 -0.41; O -1.98 -0.73 -2.06; O 0.85 -0.41 -2.82; O -0.50 -1.28 2.64; O -2.50 1.34 1.11; O 2.58 1.70 0.15; In -0.15 1.41 -2.78; O -2.87 -1.25 0.37; O 1.75 0.31 2.94", "H's_wavenumbers_cm⁻¹": [1557, 609, 591], "formation_energy_eV": {"r²SCAN": 2.97, "HSE06": 2.92, "DD-PBE0": 3.28, "HISS": 3.44, "HSE06, relaxed": 2.97}, "of_which_the_images'_correction_in_r²SCAN_eV": 0.08, "a_lower_form_one_hop_away": {"hop": "H moves among the metals", "barrier_in_r²SCAN_eV": 0.33, "formation_energy_eV": {"r²SCAN": 2.56, "HSE06": 2.49, "DD-PBE0": 2.85, "HISS": 2.98, "HSE06, relaxed": 2.51}}, "to_add_for_a_free_energy_eV": {"note": "Those two gases can't be in equilibrium together. In H₂, water sets a far lower potential for O, which wasn't calculated."}}, {"charge": "0", "starting_structures": "10, of which 9 gave electrons to the conduction band", "hydrogen_is": "H on metal", "hydrogen": [{"nearest_O_Å": 2.389, "its_metals": "W at 1.94 Å (5 O), In at 1.95 Å (4 O)", "Bader_charge_e": -0.51}], "trapped_electrons": {"of_the_highest_filled_level": "In with 4 O has 28% (and gains 0.43 e), In with 4 O has 7% (and gains 0.24 e), W with 5 O has 6% (and gains 0.02 e)", "closest_of_those_metals": "In–In at 3.27 Å, against 4.67 in the perfect film"}, "from_the_chosen_site_Å": 0.35, "film's_change": {"furthest_move": "In by 1.66 Å", "move_over_0.5_Å": "3 In and 6 O", "bonds_broken": "5 In–O", "bonds_made": "8 In–O and 1 W–O"}, "trapped_electrons'_Kohn–Sham_level_eV": {"r²SCAN": -0.21, "HSE06": -0.62, "DD-PBE0": -1.34, "HISS": -1.08}, "formation_energy_eV": {"r²SCAN": 5.68, "HSE06": 5.72, "DD-PBE0": 5.77, "HISS": 6.33}}, {"charge": "−1", "starting_structures": "66, of which 34 gave electrons to the conduction band, 4 trapped their charge elsewhere in the film and 4 went to another place or bonding", "hydrogen_is": "H on metal", "hydrogen": [{"nearest_O_Å": 2.475, "its_metals": "In at 1.81 Å (5 O), In at 2.39 Å (4 O)", "Bader_charge_e": -0.45}], "trapped_electrons": {"of_the_highest_filled_level": "In with 4 O has 30% (and gains 0.84 e), In with 5 O has 12% (and gains 0.24 e)", "closest_of_those_metals": "In–In at 2.87 Å, against 4.91 in the perfect film"}, "from_the_chosen_site_Å": 0.52, "film's_change": {"furthest_move": "In by 1.85 Å", "move_over_0.5_Å": "2 In and 4 O", "bonds_broken": "5 In–O", "bonds_made": "4 In–O and 1 W–O"}, "atoms_within_3.5_Å_xyz": "H 0.00 0.00 0.00; In 1.10 -0.75 1.23; In -0.14 -1.71 -1.67; O -1.43 1.63 -1.19; O -0.12 -2.65 0.12; W -2.61 0.43 -0.47; O 2.67 -0.91 -0.42; O 0.87 -0.32 -2.77; O -2.00 -0.74 -2.03; O -0.51 -1.27 2.63; O 2.47 1.65 0.17; In -0.07 1.52 -2.71; O -2.59 1.30 1.13; O -2.90 -1.25 0.37; In -0.80 2.39 2.27; O 1.83 0.24 2.93", "H's_wavenumbers_cm⁻¹": [1502, 658, 592], "trapped_electrons'_Kohn–Sham_level_eV": {"r²SCAN": -0.73, "HSE06": -1.28, "DD-PBE0": -2.01, "HISS": -1.75, "HSE06, relaxed": -1.4}, "formation_energy_eV": {"r²SCAN": 4.07, "HSE06": 3.67, "DD-PBE0": 3.35, "HISS": 3.73, "HSE06, relaxed": 3.61}, "of_which_the_images'_correction_in_r²SCAN_eV": 0.08, "to_add_for_a_free_energy_eV": {"note": "Those two gases can't be in equilibrium together. In H₂, water sets a far lower potential for O, which wasn't calculated."}}], "level_(+1/−1)_from_the_conduction_edge_eV": {"r²SCAN": 0.55, "HSE06": 0.38, "DD-PBE0": 0.03, "HISS": 0.15, "HSE06, relaxed": 0.32}, "that_level_with_the_lower_forms_one_hop_away_eV": {"r²SCAN": 0.76, "HSE06": 0.59, "DD-PBE0": 0.25, "HISS": 0.38, "HSE06, relaxed": 0.55}, "stable_charge_at_the_conduction_edge,_before_any_hop": {"r²SCAN": "+1", "HSE06": "+1", "DD-PBE0": "+1", "HISS": "+1", "HSE06, relaxed": "+1"}, "those_methods_agree_on_it": true, "formation_energy_of_this_site's_vacancy_with_no_H,_before_any_settling_elsewhere,_by_charge_eV": {"+2": {"r²SCAN": 3.05, "HSE06": 3.25, "DD-PBE0": 3.98, "HISS": 4.28, "HSE06, relaxed": 3.32}, "0": {"r²SCAN": 3.34, "HSE06": 3.09, "DD-PBE0": 3.13, "HISS": 3.49, "HSE06, relaxed": 3.1}}, "energy_of_filling_it_from_H₂,_for_each_H,_with_electrons_at_the_conduction_edge_eV": {"from charge 0 to +1": {"r²SCAN": -0.36, "HSE06": -0.17, "DD-PBE0": 0.15, "HISS": -0.05, "HSE06, relaxed": -0.13}, "from charge +2 to +1": {"r²SCAN": -0.07, "HSE06": -0.33, "DD-PBE0": -0.69, "HISS": -0.85, "HSE06, relaxed": -0.35}}, "notes": ["At charge 0, in r²SCAN, the highest filled level lies over the conduction edge or within 0.6 eV of it, so in a larger cell the band may take its electrons.", "At charge 0, relaxing in HSE06 led to another structure, with a move of 0.7 Å, so that has no value.", "At charge 0, the form given is a separate and much higher structure, and not the lowest charge's form with one electron fewer, so no level is taken from it."], "note_on_the_runs": "A run of rough relaxations has up to four, with the time of all and the steps of the longest.", "run_times": ["rough r²SCAN relaxations of a search, in our DFT code, 52 runs (165 atoms): 81 to 3,191 s each on 4 vCPUs (AMD EPYC, Intel Xeon).", "relaxations with a learned potential, and not DFT, 2 runs (165 atoms): 7 to 9 s each on one shared H100.", "r²SCAN relaxation and single point, in our DFT code, 6 runs (165 atoms): 318 to 820 s each on 8 vCPUs (AMD EPYC, Intel Xeon).", "single points in HSE06, DD-PBE0, HISS, with the search for lower states, in our DFT code, 2 runs (165 atoms): 1,014 to 2,105 s each on 16 vCPUs (AMD EPYC, Intel Xeon).", "HSE06 relaxation and single point, in our DFT code, 2 runs (165 atoms): 533 to 609 s each on 16 vCPUs (AMD EPYC).", "r²SCAN force constants by finite differences, in our DFT code, 3 runs (165 atoms): 263 to 657 s each on 8 vCPUs (AMD EPYC, Intel Xeon).", "single points in HSE06, DD-PBE0, HISS, with the search for lower states, in our DFT code, 2 runs (165 atoms): 60 to 122 s each on one H100.", "HSE06 relaxation and single point, in our DFT code, 2 runs (165 atoms): 30 to 58 s each on one H100.", "the molecule O₂ in each method, in our DFT code (2 atoms): 322 s on 8 vCPUs (Intel Xeon).", "the molecule H₂ in each method, in our DFT code (2 atoms): 44 s on one H200.", "single points in r²SCAN, HSE06, DD-PBE0, HISS, with the search for lower states, in our DFT code (165 atoms): 149 s on one H100.", "single points in HSE06, with the search for lower states, in our DFT code (165 atoms): 46 s on one H100."]}